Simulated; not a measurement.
{"formula": "Ca2Co6P5", "space_group": "I4/mmm", "property": "altermagnetism and spin splitting", "method": {"name": "r²SCAN", "program": "dft", "known_error": "Its classing of a given order agreed with a second analysis for all 137 antiferromagnets in our tests, so it is as sure as the calculated order and structure."}, "notes": ["The remaining notes are on the crystal's structure and ground state.", "r²SCAN puts the magnetic metals Cr, Fe and Co too low in energy beside many of their compounds, so one that has been made can seem unstable, most of all where that element is among its competing phases.", "r²SCAN can give a metal moments that are too large, or that the real one lacks, and can choose the wrong order."], "caution": "The crystal's structure or ground state is in some doubt; see the notes after the results.", "structure": {"cell": {"a": 3.745, "c": 24.58}, "sites": [["Ca", "4e", 0, 0, 0.1508], ["Co", "4d", 0, 0.5, 0.25], ["Co", "8g", 0, 0.5, 0.052], ["P", "2a", 0, 0, 0], ["P", "4e", 0, 0, 0.2962], ["P", "4e", 0, 0, 0.402]], "relaxed_in": "r²SCAN", "starting_structure": "a calculated one from the Open Quantum Materials Database"}, "values": {"is_altermagnet": false, "largest_spin_moment_within_a_sphere_μB": 0.61}, "ground_state": {"method": "r²SCAN", "program": "dft", "energy_above_hull_meV_per_atom": 21, "magnetic_order": "antiferromagnetic", "kind_of_order_is_decided_in_this_method": false}, "notes_on_the_results": {"notes": ["In the calculated order, spins are parallel out to 11.84 Å, and opposed in all of the Co1–Co1 pairs at 12.29 Å and in all at 12.57 Å. An element's sites are numbered as they come in the structure. The real crystal's pattern can be another.", "It isn't an altermagnet, since a translation takes one spin's atoms to the other's, which makes the two spins' bands the same at every k-point. None of the orders that were searched is one.", "The remaining notes are on the crystal's structure and ground state.", "The magnetic order is undecided, since the lowest states are too close to rank with confidence."]}}